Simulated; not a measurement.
{"formula": "MgBeSe2", "space_group": "Cm", "property": "spin–orbit splittings at the band edges", "method": {"name": "r²SCAN with spin–orbit coupling", "program": "dft", "known_error": "In our tests on 11 semiconductors with no atom heavier than tellurium, r²SCAN's split-off energies were typically 5% under the measured ones (in Carrier and Wei, arXiv:cond-mat/0403409), while its gaps are usually too narrow, and its spin splittings have had only one test against measurement (Sakano et al., arXiv:1205.3005)."}, "notes": ["The bands, and so the gap, were made self-consistent with spin–orbit coupling, with no atom moved.", "Coordinates of k are in the reciprocal axes of the conventional cell.", "The remaining notes are on the crystal's structure and ground state.", "The gap in r²SCAN is typically 20 to 30% too narrow, by our tests."], "caution": "Some of these results are doubtful; see the notes after them.", "values": {"r²SCAN_gap_without_the_coupling_eV": 3.33, "r²SCAN_gap_with_the_coupling_eV": 3.25, "valence_top_at": "Γ", "conduction_bottom_at": "zone-boundary point k = (0.5, 0.5, −0.5)", "valence_spin_splitting_meV": 0, "valence_spin_splitting_coefficient_α_eV_Å": 0.15, "conduction_spin_splitting_meV": 0, "conduction_spin_splitting_coefficient_α_eV_Å": "under 0.05"}, "structure": {"cell": {"a": 12.912, "b": 3.875, "c": 6.926, "beta": 99.02}, "sites": [["Mg", "2a", 0, 0, 0], ["Mg", "2a", 0.241, 0, 0.7266], ["Be", "2a", 0.4894, 0, 0.4793], ["Be", "2a", 0.748, 0, 0.2476], ["Se", "2a", 0.2002, 0, 0.0782], ["Se", "2a", 0.4404, 0, 0.7742], ["Se", "2a", 0.6658, 0, 0.5121], ["Se", "2a", 0.9247, 0, 0.323]], "relaxed_in": "r²SCAN", "starting_structure": "a calculated one from the Alexandria database"}, "ground_state": {"method": "r²SCAN", "program": "dft", "energy_above_hull_meV_per_atom": 60, "magnetic_order": "none"}, "notes_on_the_results": {"notes": ["Without the coupling, the valence edge at Γ has three levels within 243 meV. With it, the second pair of levels there lies 153 meV lower than the first, and the third 459 meV lower. The closest fit to one threefold level has a split-off energy of 344 meV. That doesn't count as a value, since without the coupling another level lies only 155 meV beyond them, and may be among those pairs.", "Without the coupling, the conduction edge isn't a threefold level that lies clear of the other bands, so it gets no split-off energy.", "Spins at the valence edge: the band's two branches lie within 1 meV of each other. Near Γ they part by 2αk, with a linear coefficient α of 0.15 eV Å along [0 1 0] and next to nothing across it. The spins keep mostly to one axis, roughly along [2 0 −3]. Their component along it makes up 99% of their squared length, with each direction of k weighted by its splitting squared. By the same measure, Rashba's pattern makes up 58%.", "Spins at the conduction edge: the band's two branches lie within 1 meV of each other. Near the zone-boundary point k = (0.5, 0.5, −0.5) they have no splitting that is linear in k, or one with a coefficient under 0.05 eV Å."]}, "run_times": {"this_property": ["r²SCAN+SOC single point with band energies (8 atoms, 60 k-points, with a search for the band edges over many further k-points): 19 s on 16 vCPUs (AMD EPYC)."]}}